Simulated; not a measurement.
{"formula": "C9H9ClCuN5", "space_group": "P-1", "property": "surface energy and band edges", "of": {"face": "(0 1 1)", "termination": "H, with half a plane of H at 0.20 Å and C at 0.98 Å beneath it as cut"}, "method": {"name": "r²SCAN+rVV10 on a slab, with HSE06 for the band edges that are marked so", "program": "dft", "known_error": "In our tests on ten faces, ionisation energies were on average 0.4 eV off in HSE06 and 0.8 in r²SCAN, and up to 1.1 and 1.7 too low (MgO), and seven faces' affinities 0.3 and 0.4 eV off on average, and up to 0.9 and 1.2; the surface energy is untested."}, "notes": ["Layers, chains or molecules can stay where the learned potential left them, with forces under the limit, so the outer atoms' moves are unsure.", "The cut isn't flat, but goes round some atoms.", "The cut breaks no bond between nearest neighbours.", "The slab is bare and stoichiometric. A learned potential (PET-OMat) chose its cut and starting positions, from which r²SCAN+rVV10 relaxed it, with its middle held. A reconstruction may have been missed.", "The remaining notes are on the crystal's structure and ground state.", "r²SCAN binds monovalent Cu in halides too weakly against divalent Cu and the metal, by 0.3 to 0.5 eV for each Cu atom in our tests against measurement. So it makes the real CuCl, CuBr and CuI unstable, and halides with less Cu too stable.", "r²SCAN+rVV10 puts Cu's and Ag's filled d levels too high, so such a compound's gap is typically 0.6 to 1.1 eV too narrow, and can close."], "values": {"surface_energy_J_per_m2": 0.13, "ionisation_energy_eV": 5.62, "electron_affinity_eV": 3.03, "ionisation_energy_hse06_eV": 6.41, "electron_affinity_hse06_eV": 2.62, "gap_at_face_eV": 2.59, "tensile_surface_stress_averaged_over_directions_N_per_m": 0.1, "outer_atoms_move_out_from_slab_middle_A": {"H": -0.01}}, "structure": {"cell": {"a": 7.215, "b": 7.451, "c": 9.702, "alpha": 82.77, "beta": 77.56, "gamma": 85.23}, "sites": [["Cu", "2i", 0.1623, 0.3305, 0.3871], ["C", "2i", 0.0796, 0.1458, 0.6637], ["C", "2i", 0.1729, 0.8103, 0.9277], ["C", "2i", 0.1957, 0.1094, 0.5211], ["C", "2i", 0.1983, 0.5871, 0.1337], ["C", "2i", 0.2828, 0.7157, 0.0267], ["C", "2i", 0.3689, 0.184, 0.4628], ["C", "2i", 0.4379, 0.3307, 0.8752], ["C", "2i", 0.4665, 0.547, 0.2301], ["C", "2i", 0.47, 0.7555, 0.0213], ["N", "2i", 0.0135, 0.212, 0.064], ["N", "2i", 0.0663, 0.0949, 0.1627], ["N", "2i", 0.0864, 0.9933, 0.7736], ["N", "2i", 0.239, 0.9398, 0.8252], ["N", "2i", 0.2875, 0.5055, 0.2341], ["H", "2i", 0.0708, 0.8287, 0.3383], ["H", "2i", 0.0551, 0.5481, 0.1401], ["H", "2i", 0.1289, 0.2634, 0.6989], ["H", "2i", 0.1598, -0.0083, 0.479], ["H", "2i", 0.2918, 0.3047, 0.8781], ["H", "2i", 0.4291, 0.2726, 0.5204], ["H", "2i", 0.4666, 0.1264, 0.3758], ["H", "2i", 0.4583, 0.1483, 0.0625], ["H", "2i", 0.4648, 0.5222, 0.6877], ["Cl", "2i", 0.1501, 0.614, 0.596]], "relaxed_in": "r²SCAN+rVV10", "starting_structure": "a measured one from the Crystallography Open Database", "slab": {"atoms": 150, "thickness_A": 18.4, "surface_cell": {"a": 7.21, "b": 11.47, "gamma": 97.4}}}, "ground_state": {"method": "r²SCAN+rVV10", "program": "dft", "energy_above_hull_meV_per_atom": 281, "magnetic_order": "none"}, "notes_on_the_results": {"notes": ["Another cut of this face gives 0.13 J/m².", "The remaining notes are on the crystal's structure and ground state.", "Its volume ends 6% smaller than in the measured structure from which it began. The calculation leaves out thermal and zero-point expansion."]}, "run_times": {"this_property": ["The learned potential PET-OMat, first guess at the structure, which DFT may not use (50 atoms): 27 s on 4 vCPUs (AMD EPYC).", "The learned potential PET-OMat, screening and relaxations of candidate slabs, 5 runs: from 10 s (at most 128 atoms) to 22 min (at most 200 atoms, 8 faces) on 16 vCPUs, summing to 38 min.", "r²SCAN+rVV10 relaxation in a fixed cell, 9 runs (cell with vacuum): from 69 s (100 atoms, 6 k-points, 11 steps) to 3.8 min (150 atoms, 6 k-points, 12 steps) on 16 vCPUs (Intel Xeon), summing to 19 min.", "r²SCAN+rVV10 single point, 16 runs: from 13 s (50 atoms, 24 k-points) to 58 s (150 atoms, 9 k-points, cell with vacuum) on 16 vCPUs, summing to 9.1 min.", "r²SCAN+rVV10 single point with band energies, 6 runs: from 12 s (50 atoms, 24 k-points, bands at 1 k-point) to 3.0 min (200 atoms, 6 k-points, bands at 14 k-points, cell with vacuum) on 16 vCPUs (Intel Xeon), summing to 8.7 min.", "HSE06 single point (50 atoms, 24 k-points): 39 s on 32 vCPUs (Intel Xeon).", "HSE06 single point, 4 runs (4 k-points, cell with vacuum): from 63 s (100 atoms) to 8.2 min (150 atoms) on 16 vCPUs, summing to 13 min.", "Together these used 24 vCPU-hours.", "These runs were for 5 cuts of its faces together."]}}